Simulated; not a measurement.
{"formula": "Ba3IrO7", "space_group": "P4/mbm", "property": "band gap", "method": {"name": "HSE06, without phonons or spin–orbit coupling", "program": "dft", "known_error": "In our one test on a magnet of a 4d or 5d metal HSE06's gap was about 2 eV wider than the measured one, and in 44 magnetic insulators of 3d metals it missed by 0.7 eV on average."}, "notes": ["The least direct gap is taken within one spin.", "HSE06 with spin–orbit coupling isn't set up here for magnets.", "Spin–orbit coupling, which is left out, may change this gap.", "An atomic sphere holds only a third to three quarters of a 4d or 5d ion's spin.", "The remaining notes are on the crystal's structure and ground state.", "Without a U, r²SCAN can turn an insulating oxide or halide with moments into a metal.", "The magnetic orders were compared without spin–orbit coupling, which is strong on Ir, and can change which is lowest.", "r²SCAN can give a metal moments that are too large, or that the real one lacks, and can choose the wrong order."], "caution": "Some of these results are doubtful; see the notes after them.", "values": {"band_gap_eV": 0.26, "gap_type": "between opposite spins", "valence_top_at": "Γ", "conduction_bottom_at": "Γ", "least_direct_gap_eV": 0.32, "least_direct_gap_at": "Γ", "band_gap_with_spin_orbit_eV": null, "sizes_of_the_largest_moments_within_atomic_spheres_μB": {"Ir": 0.39}}, "structure": {"cell": {"a": 7.833, "c": 5.663}, "sites": [["Ba", "2a", 0, 0, 0], ["Ba", "4h", 0.1833, 0.6833, 0.5], ["Ir", "2d", 0, 0.5, 0], ["O", "2b", 0, 0, 0.5], ["O", "4g", 0.1701, 0.6701, 0], ["O", "8k", 0.3829, 0.8829, 0.2364]], "relaxed_in": "r²SCAN", "starting_structure": "a calculated one from the Alexandria database"}, "ground_state": {"method": "r²SCAN", "program": "dft", "energy_above_hull_meV_per_atom": 112, "band_gap_eV": 0.0, "band_gap_with_spin_orbit_eV": 0.0, "magnetic_order": "ferromagnetic", "kind_of_order_is_decided_in_this_method": false}, "notes_on_the_results": {"notes": ["The valence top is in the minority spin, and the conduction bottom in the other.", "HSE06 can hold up moments and open a false gap in a compound of a 4d or 5d metal that is really a metal, as many ruthenates and molybdates are.", "The remaining notes are on the crystal's structure and ground state.", "The magnetic order is undecided, since the lowest states are too close to rank with confidence."]}, "run_times": {"this_property": ["HSE06 single point with band energies, 3 runs (22 atoms, 54 k-points, spin-polarised): from 1.9 min (bands at 3 k-points) to 2.2 min (bands at 9 k-points) on 16 vCPUs (AMD EPYC), summing to 5.9 min.", "PBEsol+U single point, 4 runs (22 atoms, 8 k-points, spin-polarised): 8 to 11 s each on 4 vCPUs (AMD EPYC), summing to 38 s.", "PBEsol+U search for the lowest filling of the orbitals (22 atoms, 8 k-points, spin-polarised, light settings): 72 s on 4 vCPUs (AMD EPYC).", "HSE06 single point with band energies (22 atoms, 54 k-points, bands at 9 k-points, spin-polarised): 7.5 min on 32 vCPUs (AMD EPYC).", "Together these used 5.7 vCPU-hours."]}}